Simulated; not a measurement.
{"step": "AlH(hfac)* → AlH* + hfac*", "abbreviations": {"hfac": "hexafluoroacetylacetonate, C5HO2F6"}, "face": "Rh(111)", "about": "Part of a network of reactions for the thermal atomic layer deposition of Rh on itself. The slab was cut from the crystal at rev-vdW-DF2's lattice (a = 3.811 Å), and is 6.6 Å thick, with its lowest 50% of atoms held. In rev-vdW-DF2's tests of this slab with Cl, CO and an adatom, a finer k-mesh than the energies' moved an energy of adsorption by up to 0.01 eV (0.6%), a wider cell (where the site was the same) by 0.04 eV (2.1%), and more held layers by 0.06 eV (3.0%), where the percentages are of those energies' mean size. The clean slab has no moment in rev-vdW-DF2, but r²SCAN+rVV10 has a magnetic state that is 3 meV an atom lower, which isn't used.", "method": "Plane-wave PAW DFT in our DFT code. rev-vdW-DF2 made the structures and vibrations, from starts that learned potentials proposed, and r²SCAN+rVV10, optB88-vdW and RPBE are single points on those structures. optB88-vdW is close kin to rev-vdW-DF2, so their agreement shows little, and RPBE has no dispersion, so it binds large fragments too weakly. A star marks what is adsorbed. Each fragment is alone in its cell on a clean face, where a film that grows is crowded and rough. Energies are electronic, with no zero-point energy unless they say so. The slab is Rh100, with its lowest 50 atoms held, in a cell of 1.57 nm² by 25 Å, with a dipole correction. Its k-mesh is 2×2 shifted for structures and 3×3 for energies, which are extrapolated from a Gaussian smearing of 0.2 eV. Each energy had a search for lower electronic states. rev-vdW-DF2's also tested for a magnet, and the other methods have spin only where it found one. Wavenumbers are with the slab held still, so by the reduced mass the stretch of a bond to one of its atoms is too low, by up to about half where that atom is much the lighter. Reactants and products are each at their lowest found, and apart, from runs that aren't among those timed here. Atoms count as bonded within 1.22 times the sum of their covalent radii plus 0.1 Å, and hollows of different stacking aren't told apart.", "search": "The learned potential PET-MAD began 32 scans, and refined the lowest, which it also tried at 24 other places. Another learned potential climbed from 32 copies of the lowest tops. DFT tried 1 of the lowest paths, and a lower one may exist. Moves between sites and conformers are taken to be faster than the step. One calculator jumped between all these structures, which is the likely cause of any warning on its trajectory's energy.", "known_errors": ["Against 15 barriers of small molecules on Ru, Rh, Ir and NiAl, derived from measurements (three are those of functionals that match molecular beams, one of them RPBE), the mean absolute error was 0.41 eV (46% of the mean size) in rev-vdW-DF2, 0.50 (55%) in r²SCAN+rVV10, 0.35 (39%) in optB88-vdW and 0.16 (18%) in RPBE. On average rev-vdW-DF2 put the 7 from the gas 0.56 eV (77%) too low, the 5 splittings on the surface 0.29 eV (31%) too low and the 3 recombinations 0.28 eV (22%) too high. In rev-vdW-DF2, 29 differences between them of over 0.2 eV (0.87 on average) were 58% off, and 86% had the right sign. So rev-vdW-DF2 missed our pass mark (0.2 eV and 25%, with differences under 50% off and 85% right in sign). RPBE met it. Trends between faces are barely tested. No measured case had a halogen, a precursor or a large ligand, or was on Mo or a silicide.", "In all 26 whole reactions that were checked against tabulated enthalpies (of metal halides, carbonyls and RuO₄), all four methods put the way from the gaseous precursor to the film too far uphill, by a mean 1.6 to 1.9 eV a molecule (47% to 57% of the mean size). Their spread doesn't show this error, and how it's shared among the steps is unknown.", "A random 162 steps were searched again on PET-MAD alone, about three times as hard and from another seed. In rev-vdW-DF2 its top was over 0.1 eV lower (about 14% of a typical barrier) in 24, and that much higher in 11. Only 10 of the lower ones were converged saddles that lead to the products, and those were at most 0.5 eV lower.", "As a test of the program alone, VASP made r²SCAN+rVV10 single points on the same structures for 1099 steps of smaller fragments without spin. Its barriers differed from our DFT code's by a mean 0.004 eV (0.6% of their mean size), and by at most 0.03."], "outcome": "On the lowest proposed path DFT couldn't converge this step's saddle, so the barrier is only an estimate, which may be too high or too low. The top is no stationary point: DFT relaxed it with its reacting coordinates held where PET-MAD's path was highest, and with springs on any other bond within the adsorbate that was about to part. ", "reaction_energy_eV": {"rev-vdW-DF2": 1.37, "r²SCAN+rVV10": 1.5, "optB88-vdW": 1.39, "RPBE": 1.38, "range": "0.13 eV, 9% of their mean size (0.13 eV without RPBE)", "signs": "agree"}, "in_rev-vdW-DF2": {"apart": {"AlH(hfac)*": "Al to 3 Rh; H to 1 Rh; O to 1 Rh; C to 1 Rh (×3)", "AlH*": "Al to 3 Rh", "hfac*": "O to 1 Rh; C to 1 Rh (×3); O to 2 Rh"}, "at_the_top": {"bonds_to_the_slab_Å": {"Al1–Rh(s)": [2.37, 2.4, 2.97, 3.05], "H2–Rh(s)": [1.64], "O3–Rh(s)": [2.07], "C4–Rh(s)": [2.17], "C5–Rh(s)": [2.17], "C7–Rh(s)": [2.19], "O8–Rh(s)": [2.07]}, "own_bonds_Å": {"Al1–H2": 1.89, "O3–C4": 1.36, "C4–C5": 1.48, "C5–C7": 1.45, "C7–O8": 1.32, "C7–C9": 1.54, "C9–F10": 1.36, "C9–F11": 1.36, "C9–F12": 1.35, "C4–C13": 1.54, "C13–F14": 1.35, "C13–F15": 1.36, "C13–F16": 1.36}, "bader_charge_e": -0.09, "bader_charges_e": {"Al1": 1.36, "O3": -1.01, "C4": 0.55, "C5": -0.09, "C7": 0.64, "O8": -1.0, "C9": 1.73, "F10": -0.64, "F11": -0.64, "F12": -0.61, "C13": 1.74, "F14": -0.64, "F15": -0.61, "F16": -0.64}, "work_function_eV": {"clean": 5.42, "with_it": 5.46}, "d_band_centre_of_the_bonded_atoms_when_clean_eV": -1.77, "largest_move_of_a_slab_atom_Å": 0.17, "wavenumbers_cm-1": "132i 46 55 59 61 66 78 92 149 183 192 205 218 229 277 292 298 356 362 370 416 441 459 485 507 543 558 603 634 677 700 714 766 800 891 969 1010 1054 1067 1082 1098 1157 1190 1198 1271 1376 1665 3056"}}, "notes": ["Whatever has over nine atoms other than H is in a wider cell than the rest. Each energy is taken against its own cell's clean slab."], "run_times": ["a search for a fragment's poses with the learned potential PET-MAD (116 atoms): 1,101 s on 16 vCPUs (AMD EPYC).", "a search for a step's saddles with the learned potential PET-MAD (116 atoms): 2,643 s on 16 vCPUs (AMD EPYC).", "rev-vdW-DF2 search for a saddle and its ends in our DFT code, with the learned potential PET-MAD choosing the steps, 2 runs (116 atoms): 1,461 to 8,330 s each on 16 vCPUs (AMD EPYC).", "rev-vdW-DF2 relaxation of a slab in our DFT code (100 atoms): 59 s on 16 vCPUs (AMD EPYC).", "rev-vdW-DF2 single point on a slab in our DFT code, with a search for lower electronic states, 3 runs (100 to 116 atoms): 37 to 1,147 s each on 16 vCPUs (AMD EPYC).", "r²SCAN+rVV10 single point on a slab in our DFT code, with a search for lower electronic states, 2 runs (100 to 116 atoms): 352 to 1,226 s each on 16 vCPUs (AMD EPYC, Intel Xeon).", "optB88-vdW single point on a slab in our DFT code, with a search for lower electronic states, 2 runs (100 to 116 atoms): 75 to 140 s each on 16 vCPUs (AMD EPYC).", "RPBE single point on a slab in our DFT code, with a search for lower electronic states, 2 runs (100 to 116 atoms): 57 to 110 s each on 16 vCPUs (AMD EPYC).", "searches for saddles and their ends with a learned potential, and not DFT (116 atoms): 30 s on one shared H100.", "rev-vdW-DF2 force constants of an adsorbate by finite differences in our DFT code, 3 runs (116 atoms): 1,347 to 4,804 s each on 16 vCPUs (AMD EPYC, Intel Xeon)."]}